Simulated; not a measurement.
{"formula": "MnPSe3", "space_group": "R-3", "property": "relaxed structure and ground state", "method": {"name": "r²SCANh", "program": "dft", "in_general": "The crystal is relaxed with density functional theory in a plane-wave PAW code, using r²SCANh, a hybrid of r²SCAN with a tenth of exact exchange, with spin. DFT starts from a learned potential's guess (PET-MAD or PET-OMat) where that lies near the starting structure, and from the starting structure too where the guess goes far. A few collinear magnetic orders are tried wherever a moment survives, and the relaxation keeps the starting symmetry unless such an order lowers it. All this is at 0 K, for perfectly ordered crystals, without zero-point energy, spin–orbit coupling, a Hubbard U or long-range dispersion forces. Here r²SCAN relaxes each crystal first and searches its magnetic orders. r²SCANh then relaxes it again on a coarser k-mesh, and its energy is corrected to the usual mesh by the change that r²SCAN shows between the two. That leaves an error of about 2 meV per atom in an insulator, and up to 20 in a metal. Where both functionals give a crystal no moments and a gap of over 0.15 eV, and r²SCAN shows that the coarser mesh displaces its structure, that is corrected in the same way."}, "structure": {"cell": {"a": 6.397, "c": 20.998}, "sites": [["Mn", "6c", 0, 0, 0.1671], ["P", "6c", 0, 0, 0.4472], ["Se", "18f", 0.0035, 0.3383, 0.2478]], "relaxed_in": "r²SCANh", "starting_structure": "a calculated one from the Materials Project", "before_relaxation": {"space_group": "R-3", "cell": {"a": 6.4, "c": 20.716}, "sites": [["Mn", "6c", 0, 0, 0.1676], ["P", "6c", 0, 0, 0.4464], ["Se", "18f", 0.0017, 0.3378, 0.2488]]}}, "values": {"volume_Å3_per_atom": 24.81, "density_g_per_cm3": 4.32, "formation_energy_eV_per_atom": -0.585, "band_gap_eV": 2.53, "least_direct_gap_eV": 2.53, "magnetic_order": "antiferromagnetic", "net_spin_moment_μB_per_formula_unit": 0.0, "largest_atomic_spin_moment_μB": 4.49}, "notes_on_the_results": {"notes": ["Relaxed MnPSe₃: space group R-3, 10 atoms in the primitive cell, 24.81 Å³ per atom, 4.32 g/cm³", "Neighbours: Mn has 6 Se at 2.74 Å [MnSe₆ octahedron, angles 85 to 95°]. P has 3 Se at 2.19 Å and 1 P at 2.22 Å. Se has 1 P at 2.19 Å and 2 Mn at 2.74 Å. The shortest Mn–Mn distance is 3.69 Å.", "The strongest bonds, judged by their lengths, form layers, and the shortest contact between those is Se–Se at 4.17 Å.", "Formation energy: −0.585 eV per atom, from antiferromagnetic δ-Mn (space group Im-3m, not its usual form), black P (space group Cmce; measured enthalpies usually start from red P or else from white P, which lies higher) and trigonal Se (space group P3_121).", "Magnetism: antiferromagnetic, with no net moment. Spins are opposed in all of the Mn–Mn pairs at 3.69 Å. The spins form alternating (101) layers, 1.8 to 3.6 Å apart. The moments within atomic spheres, whose radii are about 0.4 of each atom's shortest bond and so grow with it, are Mn ±4.49 μB. r²SCAN searched the magnetic orders from eight collinear starts, and its best with opposed spins was then relaxed in r²SCANh, as were parallel spins. In r²SCANh it lies 29 meV per Mn below them. In r²SCAN itself, the best order with opposed spins lies 42 meV per Mn below parallel spins.", "r²SCAN had relaxed the crystal to 24.70 Å³ per atom.", "Band gap (r²SCANh): 2.53 eV, direct, at a point near k = (0.34, 0.33, 0.4). On this structure r²SCAN's gap is 1.75 eV, from a point near k = (0.35, −0.18, 0.45) to a point near k = (0.33, 0.33, 0.11), and its least direct gap is 1.78 eV. Here k is in the reciprocal axes of the conventional cell."]}, "run_times": {"this_calculation": ["r²SCAN single point, 7 runs (spin-polarised): from 5 s (10 atoms, 25 k-points) to 11 s (20 atoms, 32 k-points, light settings) on 4 vCPUs (AMD EPYC), summing to 58 s.", "r²SCAN single point, 7 runs (spin-polarised): from 7 s (20 atoms, 32 k-points, light settings) to 15 s (10 atoms, 196 k-points) on 16 vCPUs, summing to 74 s.", "r²SCAN relaxation, 4 runs (10 atoms, spin-polarised): from 10 s (50 k-points, 6 steps) to 19 s (81 k-points, 8 steps) on 16 vCPUs, summing to 55 s.", "r²SCANh single point, 2 runs (10 atoms, 25 k-points, spin-polarised): 22 to 29 s each on 16 vCPUs (AMD EPYC).", "PBEsol+U single point, 2 runs (10 atoms, 16 k-points, spin-polarised): 5 to 6 s each on 4 vCPUs (AMD EPYC).", "r²SCANh single point, 2 runs (10 atoms, 25 k-points, spin-polarised): 73 to 74 s each on 16 vCPUs.", "r²SCANh relaxation, 2 runs (10 atoms, 25 k-points, spin-polarised, 5 steps): 40 to 59 s each on 16 vCPUs.", "r²SCAN single point with band energies, 3 runs (10 atoms, 196 k-points, spin-polarised): from 18 s (bands at 45 k-points) to 27 s (bands at 65 k-points) on 16 vCPUs, summing to 71 s.", "r²SCANh single point with band energies (10 atoms, 32 k-points, bands at 4 k-points, spin-polarised): 94 s on 16 vCPUs (Intel Xeon).", "Together these used 2.7 vCPU-hours."]}}